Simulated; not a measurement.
{"material": "amorphous SiO₂/largely crystalline HfO₂ with an oxide layer of 75% Mo and 25% Pb", "family": "dipole layers between amorphous silica and largely crystalline hafnia", "design": {"dopant": "Mo", "codopant": "Pb", "share": 25}, "added_cations_1e14_per_cm2": {"Mo": 5.44, "Pb": 1.81}, "method": "Learned potentials made this structure. NEP89 quenched the two films, and PET-MAD relaxed them, and then, with every mass set to 25 u, melted the middle of the stack at 5000 K, held it at 3200 K for 4.5 ps, cooled it to 1400 K in 9 ps and then to 100 K, and relaxed it. r²SCAN at 500 eV (PAW, Γ point, dipole correction) then relaxed it for up to 12 steps, towards 0.12 eV/Å. Atoms tagged 0 stayed where the potentials put them, and those tagged 2 moved as one body. The undoped stacks' and crystalline oxides' values were calculated beforehand in the DFT code, with the same PAW files. A threshold shift is the vacuum step of a blank, which is the same stack with a layer of HfO₂, less this stack's.", "check_against_measurements": "This method missed its check: for six elements, differences between mean shifts were 0.32 V off, where 0.25 was allowed and predicting no change gives 0.44. That supports a large change's direction, and not its size. The other quantities are unchecked. No measured shift was compared for Mo. No measured shift was compared for Pb.", "limits": "There is no silicon channel, gate metal or fixed charge, and the layer was put at the interface by hand. The potentials have no explicit long-range electrostatics. PET-MAD's energies favour large dipoles more than r²SCAN's do, so it probably exaggerates differences between layers. The slab's free faces can set its gap. The melt's height is fixed by an assumed volume for each oxide, which the added thickness mostly repeats.", "note": "This is one small glass. Its step scatters from glass to glass by 0.6 to 1.2 V, depending on the layer, so only the mean of many is a prediction. A state's shares are as the DFT code divides it among the atoms, and another division would give other shares.", "zero_of_the_shifts": "The blank only adds HfO₂ to HfO₂, which should shift nothing, yet its vacuum step lies 0.26 ± 0.05 V from that of the stack with no layer, for an unknown cause. So the zero of these shifts is unsure by about that much, and those from the blank were mostly more negative than the measured ones.", "threshold_shift_of_all_cells_V": {"mean": -0.467, "standard_error": 0.072, "cells": 124, "mean_from_the_stack_with_no_layer": -0.209}, "r2SCAN": {"vacuum_step_hafnia_less_silica_eV": -0.652, "slab_gap_eV": 1.659, "highest_filled_state_shares": {"Si": 0.0, "O": 0.95, "Hf": 0.05, "Mo": 0.0, "Pb": 0.0}, "lowest_empty_state_shares": {"Si": 0.0, "O": 0.4, "Hf": 0.0, "Mo": 0.59, "Pb": 0.01}, "threshold_shift_V": -0.2, "largest_force_left_eV_per_angstrom": 0.217, "dopants": {"Mo": {"effective_coordination_number": 4.09, "oxygen_bond_angstrom": 1.799, "share_of_its_oxygens_on_Si": 0.13, "share_of_its_oxygens_on_Hf": 0.35}, "Pb": {"effective_coordination_number": 4.2, "oxygen_bond_angstrom": 2.439, "share_of_its_oxygens_on_Si": 0.27, "share_of_its_oxygens_on_Hf": 0.55}}, "Si_O_Si_bridges": 46, "oxygens_on_one_Si": 4, "O_O_bonds": 0}, "structure_from_the_learned_potentials": {"cell_angstrom": [10.5, 10.5, 31.0], "elements": "Si O Si O O O O O O Si O O O O Si Si O Si O Si O O O O Si O Si Si O O Si O O Si Si Si O O O Si O Si O O O Si Si Si Si O O O O O O O O O O O Si Si O O Si O O Si O O O O O O O Hf Hf O O Hf O O O Hf O O Hf O Hf O O Hf O Hf O O Hf Hf O O Hf O O Hf O O O O Hf Hf Hf O O O O O Hf O Hf O O O O O O O O Hf Hf O O O Hf Hf Hf O O O O O O Hf Hf O O O O O Mo O O O O O O O Mo O O O Mo O O Mo Mo Pb O O O Mo Pb O", "tags": "0001010000110101000111100111100111110110010100100001100100011101111000111121211111212121212121111122121121212222111221222221121112212212122212221111111111111111111111111111", "positions_angstrom": [[9.522, 5.212, 6.685], [1.116, 10.161, 7.896], [8.882, 2.516, 6.678], [2.629, 9.038, 12.016], [2.77, 6.05, 5.852], [8.31, 3.014, 12.844], [8.828, 3.955, 5.901], [6.67, 3.954, 9.251], [2.35, 8.626, 5.97], [1.227, 9.735, 6.306], [0.295, 7.569, 12.779], [9.774, 5.187, 12.717], [7.623, 1.512, 6.411], [6.179, 8.832, 13.069], [9.323, 7.994, 6.625], [3.229, 4.453, 9.451], [2.025, 3.406, 5.59], [4.542, 7.228, 9.136], [2.175, 1.933, 7.641], [3.542, 9.688, 10.833], [8.481, 1.302, 10.812], [0.668, 1.836, 9.701], [4.613, 0.059, 11.679], [5.944, 7.46, 8.317], [6.15, 8.318, 6.937], [4.367, 8.454, 10.175], [9.491, 6.674, 12.309], [10.001, 7.995, 9.733], [2.758, 0.19, 9.802], [8.635, 5.38, 8.053], [1.447, 2.0, 6.184], [6.865, 9.783, 10.697], [6.191, 2.455, 11.18], [7.476, 8.339, 13.924], [9.807, 3.636, 13.134], [0.419, 3.276, 10.472], [1.71, 0.561, 5.463], [4.171, 3.158, 9.743], [8.574, 9.493, 14.14], [3.375, 7.465, 6.421], [9.518, 6.581, 5.842], [7.516, 1.955, 11.966], [7.717, 8.217, 6.517], [4.142, 5.789, 9.824], [3.365, 7.484, 8.046], [2.111, 4.739, 6.566], [1.064, 8.728, 11.912], [8.258, 4.146, 9.028], [6.875, 0.624, 7.577], [3.033, 4.495, 7.862], [9.944, 7.774, 8.131], [6.877, 0.791, 12.9], [0.362, 2.968, 12.07], [5.924, 9.937, 7.029], [8.842, 2.826, 8.276], [9.404, 9.401, 10.243], [4.935, 7.755, 5.966], [0.576, 4.932, 7.065], [10.242, 9.147, 5.936], [0.992, 8.211, 10.349], [8.2, 10.406, 10.039], [5.712, 2.713, 9.668], [5.98, 1.523, 8.57], [9.292, 6.866, 10.685], [6.096, 10.106, 12.096], [9.466, 4.059, 10.188], [8.163, 7.119, 13.125], [1.67, 0.915, 8.793], [10.326, 1.927, 6.306], [8.086, 10.448, 8.422], [1.758, 4.228, 10.148], [10.344, 0.858, 15.258], [6.762, 0.995, 19.867], [6.687, 6.124, 19.94], [1.479, 4.551, 25.533], [1.588, 10.271, 20.105], [8.484, 5.996, 24.003], [10.302, 8.922, 19.562], [10.245, 6.216, 19.936], [10.255, 7.593, 21.395], [1.439, 8.789, 21.524], [1.496, 0.984, 21.828], [6.727, 2.161, 23.527], [10.224, 2.349, 21.382], [1.472, 2.108, 25.47], [1.125, 5.946, 15.442], [3.228, 3.404, 25.109], [3.678, 6.167, 16.692], [6.729, 3.411, 25.113], [10.244, 0.904, 19.937], [4.982, 9.802, 25.529], [3.221, 2.387, 21.415], [10.226, 7.403, 23.512], [3.234, 7.649, 21.369], [8.45, 0.998, 21.839], [1.48, 6.243, 21.857], [8.425, 10.26, 20.144], [4.996, 10.204, 20.193], [6.732, 10.13, 23.716], [8.485, 9.808, 25.527], [6.743, 2.356, 21.374], [3.232, 4.875, 23.717], [3.148, 3.773, 19.943], [6.726, 7.604, 21.346], [10.228, 10.13, 23.706], [4.778, 6.434, 14.171], [3.227, 2.154, 23.521], [3.293, 9.023, 19.828], [4.982, 0.745, 24.007], [10.232, 8.657, 25.095], [1.48, 0.742, 23.994], [10.22, 2.157, 23.515], [1.925, 10.274, 17.824], [5.056, 3.519, 21.55], [8.492, 6.249, 21.835], [8.48, 2.115, 25.479], [4.982, 5.993, 24.006], [6.868, 2.561, 16.856], [3.233, 8.656, 25.099], [6.742, 7.409, 23.521], [3.235, 7.402, 23.517], [3.234, 10.126, 23.709], [4.976, 4.554, 25.537], [4.238, 8.538, 16.151], [6.704, 9.008, 19.822], [1.481, 7.36, 25.465], [4.996, 8.76, 21.655], [1.448, 4.903, 20.224], [8.549, 4.977, 20.146], [8.491, 7.365, 25.478], [6.731, 4.881, 23.724], [5.026, 0.993, 21.846], [8.48, 0.749, 24.001], [1.481, 5.988, 23.998], [4.839, 4.998, 20.174], [4.975, 2.111, 25.483], [8.434, 3.532, 21.588], [4.987, 7.361, 25.476], [8.481, 4.559, 25.534], [10.23, 4.875, 23.713], [4.937, 6.266, 21.848], [6.737, 8.658, 25.105], [10.227, 3.405, 25.105], [1.483, 9.802, 25.52], [8.401, 4.68, 17.911], [3.25, 1.013, 19.962], [0.356, 10.046, 12.64], [3.186, 6.256, 19.887], [5.217, 6.856, 15.71], [8.552, 8.762, 21.511], [4.854, 10.449, 17.947], [1.396, 4.759, 17.927], [1.597, 9.325, 15.015], [6.778, 7.96, 15.378], [5.008, 4.449, 18.161], [6.282, 5.47, 16.288], [1.861, 6.166, 16.937], [10.238, 3.714, 19.843], [10.16, 3.515, 14.674], [1.431, 3.5, 21.713], [0.032, 9.838, 14.498], [9.888, 8.642, 15.998], [8.589, 7.27, 17.934], [6.698, 4.096, 17.671], [9.731, 8.476, 17.764], [10.247, 2.986, 16.722], [1.086, 7.603, 17.699], [8.643, 10.041, 17.958], [3.527, 0.802, 15.723], [3.428, 10.07, 16.869], [6.878, 0.114, 16.563], [6.867, 3.631, 19.572]]}, "structure_after_r2SCAN": {"cell_angstrom": [10.5, 10.5, 31.0], "elements": "Si O Si O O O O O O Si O O O O Si Si O Si O Si O O O O Si O Si Si O O Si O O Si Si Si O O O Si O Si O O O Si Si Si Si O O O O O O O O O O O Si Si O O Si O O Si O O O O O O O Hf Hf O O Hf O O O Hf O O Hf O Hf O O Hf O Hf O O Hf Hf O O Hf O O Hf O O O O Hf Hf Hf O O O O O Hf O Hf O O O O O O O O Hf Hf O O O Hf Hf Hf O O O O O O Hf Hf O O O O O Mo O O O O O O O Mo O O O Mo O O Mo Mo Pb O O O Mo Pb O", "tags": "0001010000110101000111100111100111110110010100100001100100011101111000111121211111212121212121111122121121212222111221222221121112212212122212221111111111111111111111111111", "positions_angstrom": [[9.522, 5.212, 6.685], [1.116, 10.161, 7.896], [8.882, 2.516, 6.678], [2.627, 8.995, 11.988], [2.77, 6.05, 5.852], [8.348, 2.933, 12.832], [8.828, 3.955, 5.901], [6.67, 3.954, 9.251], [2.35, 8.626, 5.97], [1.227, 9.735, 6.306], [0.368, 7.437, 12.696], [9.815, 5.085, 12.863], [7.623, 1.512, 6.411], [6.165, 8.739, 13.001], [9.323, 7.994, 6.625], [3.233, 4.443, 9.453], [2.025, 3.406, 5.59], [4.542, 7.228, 9.136], [2.175, 1.933, 7.641], [3.537, 9.688, 10.831], [8.523, 1.184, 10.835], [0.654, 1.821, 9.679], [4.577, 0.044, 11.725], [5.944, 7.46, 8.317], [6.15, 8.318, 6.937], [4.364, 8.462, 10.162], [9.579, 6.504, 12.238], [9.998, 7.904, 9.723], [2.762, 0.2, 9.805], [8.635, 5.38, 8.053], [1.447, 2.0, 6.184], [6.76, 9.804, 10.642], [6.245, 2.401, 11.165], [7.468, 8.14, 13.768], [9.861, 3.496, 13.176], [0.42, 3.253, 10.463], [1.71, 0.561, 5.463], [4.188, 3.16, 9.755], [8.516, 9.265, 14.216], [3.375, 7.465, 6.421], [9.518, 6.581, 5.842], [7.552, 1.869, 11.968], [7.717, 8.217, 6.517], [4.135, 5.791, 9.824], [3.365, 7.484, 8.046], [2.111, 4.739, 6.566], [1.081, 8.652, 11.849], [8.258, 4.146, 9.028], [6.875, 0.624, 7.577], [3.033, 4.495, 7.862], [9.944, 7.774, 8.131], [6.895, 0.707, 12.895], [0.395, 2.912, 12.046], [5.924, 9.937, 7.029], [8.842, 2.826, 8.276], [9.215, 9.174, 10.302], [4.935, 7.755, 5.966], [0.576, 4.932, 7.065], [10.242, 9.147, 5.936], [0.984, 8.258, 10.272], [8.158, 10.323, 10.038], [5.728, 2.704, 9.677], [5.98, 1.523, 8.57], [9.489, 6.636, 10.606], [6.064, 10.066, 12.089], [9.455, 4.018, 10.2], [8.179, 7.05, 12.832], [1.67, 0.915, 8.793], [10.326, 1.927, 6.306], [8.086, 10.448, 8.422], [1.756, 4.212, 10.138], [10.322, 0.324, 15.347], [6.925, 0.023, 19.314], [6.842, 5.175, 19.491], [1.627, 3.526, 25.099], [1.732, 9.28, 19.687], [8.632, 4.971, 23.569], [10.44, 7.919, 19.127], [10.394, 5.219, 19.522], [10.4, 6.589, 20.979], [1.567, 7.783, 21.097], [1.647, -0.022, 21.4], [6.875, 1.136, 23.093], [10.379, 1.342, 20.959], [1.62, 1.083, 25.037], [1.869, 5.131, 15.071], [3.376, 2.379, 24.676], [4.1, 5.603, 16.677], [6.877, 2.386, 24.68], [10.389, -0.094, 19.521], [5.13, 8.777, 25.096], [3.378, 1.381, 20.995], [10.374, 6.378, 23.078], [3.368, 6.639, 20.945], [8.562, -0.023, 21.39], [1.637, 5.238, 21.434], [8.577, 9.251, 19.725], [5.116, 9.175, 19.748], [6.88, 9.105, 23.283], [8.633, 8.783, 25.094], [6.883, 1.346, 20.904], [3.38, 3.85, 23.284], [3.318, 2.776, 19.533], [6.872, 6.611, 20.924], [10.376, 9.105, 23.272], [4.974, 5.67, 13.877], [3.375, 1.128, 23.088], [3.411, 8.017, 19.419], [5.13, -0.28, 23.574], [10.38, 7.632, 24.662], [1.628, -0.283, 23.561], [10.368, 1.132, 23.082], [2.035, 9.437, 17.46], [5.212, 2.504, 21.152], [8.624, 5.243, 21.414], [8.628, 1.09, 25.045], [5.13, 4.968, 23.572], [6.984, 2.012, 16.218], [3.381, 7.631, 24.666], [6.89, 6.384, 23.087], [3.383, 6.377, 23.083], [3.382, 9.101, 23.275], [5.124, 3.529, 25.104], [4.141, 7.789, 15.467], [6.854, 8.025, 19.406], [1.629, 6.335, 25.032], [5.132, 7.746, 21.216], [1.618, 3.914, 19.827], [8.686, 3.98, 19.759], [8.639, 6.34, 25.044], [6.879, 3.856, 23.29], [5.211, -0.029, 21.386], [8.628, -0.276, 23.567], [1.629, 4.963, 23.565], [5.016, 3.973, 19.774], [5.123, 1.086, 25.05], [8.578, 2.499, 21.15], [5.135, 6.336, 25.042], [8.629, 3.534, 25.101], [10.378, 3.85, 23.28], [5.087, 5.249, 21.41], [6.885, 7.633, 24.672], [10.375, 2.38, 24.672], [1.631, 8.777, 25.087], [8.574, 3.81, 17.604], [3.403, 0.015, 19.546], [0.292, 9.895, 12.6], [3.328, 5.264, 19.451], [5.364, 6.265, 15.374], [8.705, 7.752, 21.082], [4.886, 9.346, 17.529], [1.665, 3.932, 17.551], [1.73, 9.04, 14.814], [6.804, 7.495, 15.141], [5.123, 3.558, 17.704], [6.504, 4.941, 16.03], [2.272, 5.373, 16.678], [10.404, 2.721, 19.422], [10.239, 3.205, 14.675], [1.586, 2.49, 21.291], [0.082, 9.424, 14.425], [10.095, 7.868, 15.526], [8.831, 6.321, 17.376], [6.82, 3.421, 17.198], [9.916, 7.579, 17.312], [10.396, 2.404, 16.682], [1.286, 6.756, 17.247], [8.819, 9.085, 17.56], [3.733, 0.212, 15.504], [3.464, 9.301, 16.388], [7.004, -0.434, 16.47], [6.937, 2.723, 19.14]]}, "run_times": ["melt and quench of 2 cells with the learned potential PET-MAD, 64 runs (172 atoms): 2,298 to 9,386 s each on 4 vCPUs (AMD EPYC, Intel Xeon).", "r²SCAN relaxation, 128 runs (172 atoms): 112 to 1,208 s each on 16 vCPUs (AMD EPYC, Intel Xeon).", "HSE06 single point, 4 runs (172 atoms): 526 to 946 s each on 16 vCPUs (AMD EPYC, Intel Xeon)."]}